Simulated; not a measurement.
{"material": "amorphous Hf₀.₆Ge₀.₄O₂ on 4H-SiC", "family": "amorphous insulators on GaN and silicon carbide", "design": {"channel": "4H-SiC", "host": "Hf", "guest": "Ge", "share": 0.4, "nitrogen": 0}, "what": "one periodic stack of amorphous Hf₀.₆Ge₀.₄O₂ and 4H-SiC(0001), with two interfaces", "formula": "Hf20C120Ge13H24O78Si120", "method": "Quenched from the melt with the learned potential PET-MAD, and partly relaxed in r²SCAN with the channel's inner planes held. The barriers use this stack's line-up, HSE06 edges for the channel, and dielectric-dependent PBE0 edges for the vibrating glass. The channel is two mirrored halves, whose backs are capped with hydrogen and face each other across a gap.", "check_against_measurements": {"summary": "Barriers for holes were compared with 18 photoemission values from three groups, mostly of simple oxides on GaN. A change of insulator within one group's values was 0.63 eV off, against 1.03 eV for predicting no change, but among the metal oxides alone it was hardly better than predicting no change. Barriers for electrons failed the same check (1.6 eV off, no better than no change), and oxynitrides, the interface's own dipole and the other properties are unchecked.", "properties": {"barrier for holes": {"bar": "missed, with an error in a change of 0.63 eV, where 0.5 was allowed and predicting no change gives 1.03", "least_change_taken_as_resolved": "0.65 eV"}}, "failed": {"barrier for electrons": "an error in a change of 1.63 eV, against a bar of 0.50 and 1.60 for predicting no change"}}, "known_limit": "Against 12 measured cases on GaN and SiC, ten of this method's conduction edges were within about 0.8 eV, as often high as low. MgO's was about 3 eV too low, and that of an oxide of Al and Ti 1.5 eV too high. So a change in the barrier for electrons between insulators was no better than predicting none.", "caveats": ["By our own rule, a cell is partly crystallised if its cations' strongest Bragg peak is over half a perfect crystal's. Glassy ones have 0.15 to 0.4 of it, and some lie between.", "The hybrid's gaps of these glasses can miss those of real films by about 2 eV either way. Silica's is 9.9 eV against a measured 8.9 (Afanas'ev and Stesmans, 2000), and MgO's barriers on GaN are 2.3 eV for holes and 0.1 for electrons, against a measured 1.2 and 2.8 (Supardan and colleagues, 2019)."], "against_photoemission": "This very pair wasn't compared. In the check's HfO₂ on 4H-SiC, the insulator's conduction edge over the channel's valence edge is 0.23 eV above one group's measured value, and the barrier for holes is 0.57 eV above one group's measured value. This design may miss by another amount.", "quench_ps": 13.8, "partly_crystallised": false, "strongest_bragg_peak_of_the_cations": 0.255, "barriers_ev": {"electrons": 0.47, "holes": 2.628}, "r2scan_gap_at_one_k_point_ev": 2.542, "largest_force_left_ev_angstrom": 0.133, "structure_from_learned_potential": {"lattice_angstrom": [[9.228, 5.328, 0.0], [-9.228, 5.328, 0.0], [0.0, 0.0, 45.057]], "sites_fractional": [["Si", 0.9993, 0.512, 0.6105], ["Si", 0.1693, 0.8397, 0.6086], ["Si", 0.0013, 0.0063, 0.607], ["Si", 0.1701, 0.3364, 0.6095], ["Si", 0.3311, 0.6669, 0.6086], ["Si", 0.332, 0.1698, 0.6083], ["Si", 0.5021, 0.5039, 0.6082], ["Si", 0.6672, 0.8358, 0.6077], ["Si", 0.4989, 0.0023, 0.6082], ["Si", 0.6672, 0.3363, 0.6087], ["Si", 0.8352, 0.6702, 0.6065], ["Si", 0.8244, 0.1626, 0.6096], ["C", 0.1679, 0.6718, 0.5946], ["C", 0.334, 0.0042, 0.5944], ["C", 0.1681, 0.1709, 0.5936], ["C", 0.335, 0.5028, 0.5944], ["C", 0.4998, 0.835, 0.5949], ["C", 0.4999, 0.3363, 0.5949], ["C", 0.667, 0.6695, 0.5941], ["C", 0.8322, 0.0014, 0.5939], ["C", 0.6641, 0.169, 0.5941], ["C", 0.8321, 0.5021, 0.5939], ["C", 0.0023, 0.8378, 0.5941], ["C", 0.9982, 0.3367, 0.5981], ["Si", 0.1667, 0.6674, 0.5527], ["Si", 0.3334, 0.0007, 0.5525], ["Si", 0.1671, 0.1677, 0.5522], ["Si", 0.3335, 0.5002, 0.5526], ["Si", 0.4998, 0.8335, 0.5526], ["Si", 0.4999, 0.3337, 0.5526], ["Si", 0.6664, 0.667, 0.5522], ["Si", 0.8329, 0.0003, 0.5523], ["Si", 0.6662, 0.1672, 0.5525], ["Si", 0.8332, 0.4999, 0.5524], ["Si", 0.0007, 0.8341, 0.5523], ["Si", 0.9995, 0.3341, 0.5539], ["C", 0.1667, 0.5, 0.5385], ["C", 0.3333, 0.8333, 0.5385], ["C", 0.1667, 1.0, 0.5385], ["C", 0.3333, 0.3333, 0.5385], ["C", 0.5, 0.6667, 0.5385], ["C", 0.5, 0.1667, 0.5385], ["C", 0.6667, 0.5, 0.5385], ["C", 0.8333, 0.8333, 0.5385], ["C", 0.6667, 1.0, 0.5385], ["C", 0.8333, 0.3333, 0.5385], ["C", 0.0, 0.6667, 0.5385], ["C", 0.0, 0.1667, 0.5385], ["Si", 0.1667, 0.5, 0.4965], ["Si", 0.3333, 0.8333, 0.4965], ["Si", 0.1667, 1.0, 0.4965], ["Si", 0.3333, 0.3333, 0.4965], ["Si", 0.5, 0.6667, 0.4965], ["Si", 0.5, 0.1667, 0.4965], ["Si", 0.6667, 0.5, 0.4965], ["Si", 0.8333, 0.8333, 0.4965], ["Si", 0.6667, 1.0, 0.4965], ["Si", 0.8333, 0.3333, 0.4965], ["Si", 0.0, 0.6667, 0.4965], ["Si", 0.0, 0.1667, 0.4965], ["C", 0.1667, 0.6667, 0.4825], ["C", 0.3333, 0.0, 0.4825], ["C", 0.1667, 0.1667, 0.4825], ["C", 0.3333, 0.5, 0.4825], ["C", 0.5, 0.8333, 0.4825], ["C", 0.5, 0.3333, 0.4825], ["C", 0.6667, 0.6667, 0.4825], ["C", 0.8333, 0.0, 0.4825], ["C", 0.6667, 0.1667, 0.4825], ["C", 0.8333, 0.5, 0.4825], ["C", 0.0, 0.8333, 0.4825], ["C", 0.0, 0.3333, 0.4825], ["Si", 0.1667, 0.6667, 0.4406], ["Si", 0.3333, 0.0, 0.4406], ["Si", 0.1667, 0.1667, 0.4406], ["Si", 0.3333, 0.5, 0.4406], ["Si", 0.5, 0.8333, 0.4406], ["Si", 0.5, 0.3333, 0.4406], ["Si", 0.6667, 0.6667, 0.4406], ["Si", 0.8333, 0.0, 0.4406], ["Si", 0.6667, 0.1667, 0.4406], ["Si", 0.8333, 0.5, 0.4406], ["Si", 0.0, 0.8333, 0.4406], ["Si", 0.0, 0.3333, 0.4406], ["C", 1.0, 0.5, 0.4267], ["C", 0.1667, 0.8333, 0.4267], ["C", 0.0, 0.0, 0.4267], ["C", 0.1667, 0.3333, 0.4267], ["C", 0.3333, 0.6667, 0.4267], ["C", 0.3333, 0.1667, 0.4267], ["C", 0.5, 0.5, 0.4267], ["C", 0.6667, 0.8333, 0.4267], ["C", 0.5, 1.0, 0.4267], ["C", 0.6667, 0.3333, 0.4267], ["C", 0.8333, 0.6667, 0.4267], ["C", 0.8333, 0.1667, 0.4267], ["Si", 1.0, 0.5, 0.3847], ["Si", 0.1667, 0.8333, 0.3847], ["Si", 0.0, 0.0, 0.3847], ["Si", 0.1667, 0.3333, 0.3847], ["Si", 0.3333, 0.6667, 0.3847], ["Si", 0.3333, 0.1667, 0.3847], ["Si", 0.5, 0.5, 0.3847], ["Si", 0.6667, 0.8333, 0.3847], ["Si", 0.5, 1.0, 0.3847], ["Si", 0.6667, 0.3333, 0.3847], ["Si", 0.8333, 0.6667, 0.3847], ["Si", 0.8333, 0.1667, 0.3847], ["C", 0.1667, 0.6667, 0.3707], ["C", 0.3333, 0.0, 0.3707], ["C", 0.1667, 0.1667, 0.3707], ["C", 0.3333, 0.5, 0.3707], ["C", 0.5, 0.8333, 0.3707], ["C", 0.5, 0.3333, 0.3707], ["C", 0.6667, 0.6667, 0.3707], ["C", 0.8333, 0.0, 0.3707], ["C", 0.6667, 0.1667, 0.3707], ["C", 0.8333, 0.5, 0.3707], ["C", 0.0, 0.8333, 0.3707], ["C", 0.0, 0.3333, 0.3707], ["H", 0.1667, 0.6667, 0.3469], ["H", 0.3333, 0.0, 0.3469], ["H", 0.1667, 0.1667, 0.3469], ["H", 0.3333, 0.5, 0.3469], ["H", 0.5, 0.8333, 0.3469], ["H", 0.5, 0.3333, 0.3469], ["H", 0.6667, 0.6667, 0.3469], ["H", 0.8333, 0.0, 0.3469], ["H", 0.6667, 0.1667, 0.3469], ["H", 0.8333, 0.5, 0.3469], ["H", 0.0, 0.8333, 0.3469], ["H", 0.0, 0.3333, 0.3469], ["Si", 0.9969, 0.4972, 0.9991], ["Si", 0.1628, 0.8347, 0.0016], ["Si", 0.9991, 0.0022, 0.0012], ["Si", 0.1638, 0.3312, 0.0001], ["Si", 0.3348, 0.67, 0.9986], ["Si", 0.3282, 0.1648, 0.0004], ["Si", 0.4969, 0.4979, 0.9996], ["Si", 0.6679, 0.8344, 0.0002], ["Si", 0.4933, 0.9996, 0.9991], ["Si", 0.6644, 0.3303, 0.9985], ["Si", 0.8351, 0.6712, 0.9998], ["Si", 0.8299, 0.1655, 0.0002], ["C", 0.1647, 0.6656, 0.0128], ["C", 0.3296, 0.9993, 0.0148], ["C", 0.165, 0.1672, 0.015], ["C", 0.3313, 0.5013, 0.0131], ["C", 0.5001, 0.8349, 0.0129], ["C", 0.4986, 0.3317, 0.0131], ["C", 0.666, 0.666, 0.0134], ["C", 0.8318, 0.0007, 0.0144], ["C", 0.6626, 0.1648, 0.0136], ["C", 0.8315, 0.5009, 0.0126], ["C", 0.9974, 0.8345, 0.015], ["C", 0.9975, 0.3333, 0.0138], ["Si", 0.1664, 0.666, 0.0554], ["Si", 0.3329, 0.0001, 0.0561], ["Si", 0.1665, 0.1668, 0.0562], ["Si", 0.3329, 0.5004, 0.0554], ["Si", 0.5001, 0.8337, 0.0554], ["Si", 0.4999, 0.3329, 0.0554], ["Si", 0.6667, 0.6664, 0.0556], ["Si", 0.8329, 0.0003, 0.0561], ["Si", 0.6656, 0.1662, 0.0555], ["Si", 0.8329, 0.5001, 0.0553], ["Si", 0.9994, 0.8335, 0.0564], ["Si", 0.9996, 0.3335, 0.0557], ["C", 0.1667, 0.5, 0.0697], ["C", 0.3333, 0.8333, 0.0697], ["C", 0.1667, 1.0, 0.0697], ["C", 0.3333, 0.3333, 0.0697], ["C", 0.5, 0.6667, 0.0697], ["C", 0.5, 0.1667, 0.0697], ["C", 0.6667, 0.5, 0.0697], ["C", 0.8333, 0.8333, 0.0697], ["C", 0.6667, 1.0, 0.0697], ["C", 0.8333, 0.3333, 0.0697], ["C", 0.0, 0.6667, 0.0697], ["C", 0.0, 0.1667, 0.0697], ["Si", 0.1667, 0.5, 0.1118], ["Si", 0.3333, 0.8333, 0.1118], ["Si", 0.1667, 1.0, 0.1118], ["Si", 0.3333, 0.3333, 0.1118], ["Si", 0.5, 0.6667, 0.1118], ["Si", 0.5, 0.1667, 0.1118], ["Si", 0.6667, 0.5, 0.1118], ["Si", 0.8333, 0.8333, 0.1118], ["Si", 0.6667, 1.0, 0.1118], ["Si", 0.8333, 0.3333, 0.1118], ["Si", 0.0, 0.6667, 0.1118], ["Si", 0.0, 0.1667, 0.1118], ["C", 0.1667, 0.6667, 0.1258], ["C", 0.3333, 0.0, 0.1258], ["C", 0.1667, 0.1667, 0.1258], ["C", 0.3333, 0.5, 0.1258], ["C", 0.5, 0.8333, 0.1258], ["C", 0.5, 0.3333, 0.1258], ["C", 0.6667, 0.6667, 0.1258], ["C", 0.8333, 0.0, 0.1258], ["C", 0.6667, 0.1667, 0.1258], ["C", 0.8333, 0.5, 0.1258], ["C", 0.0, 0.8333, 0.1258], ["C", 0.0, 0.3333, 0.1258], ["Si", 0.1667, 0.6667, 0.1677], ["Si", 0.3333, 0.0, 0.1677], ["Si", 0.1667, 0.1667, 0.1677], ["Si", 0.3333, 0.5, 0.1677], ["Si", 0.5, 0.8333, 0.1677], ["Si", 0.5, 0.3333, 0.1677], ["Si", 0.6667, 0.6667, 0.1677], ["Si", 0.8333, 0.0, 0.1677], ["Si", 0.6667, 0.1667, 0.1677], ["Si", 0.8333, 0.5, 0.1677], ["Si", 0.0, 0.8333, 0.1677], ["Si", 0.0, 0.3333, 0.1677], ["C", 1.0, 0.5, 0.1815], ["C", 0.1667, 0.8333, 0.1815], ["C", 0.0, 0.0, 0.1815], ["C", 0.1667, 0.3333, 0.1815], ["C", 0.3333, 0.6667, 0.1815], ["C", 0.3333, 0.1667, 0.1815], ["C", 0.5, 0.5, 0.1815], ["C", 0.6667, 0.8333, 0.1815], ["C", 0.5, 1.0, 0.1815], ["C", 0.6667, 0.3333, 0.1815], ["C", 0.8333, 0.6667, 0.1815], ["C", 0.8333, 0.1667, 0.1815], ["Si", 1.0, 0.5, 0.2235], ["Si", 0.1667, 0.8333, 0.2235], ["Si", 0.0, 0.0, 0.2235], ["Si", 0.1667, 0.3333, 0.2235], ["Si", 0.3333, 0.6667, 0.2235], ["Si", 0.3333, 0.1667, 0.2235], ["Si", 0.5, 0.5, 0.2235], ["Si", 0.6667, 0.8333, 0.2235], ["Si", 0.5, 1.0, 0.2235], ["Si", 0.6667, 0.3333, 0.2235], ["Si", 0.8333, 0.6667, 0.2235], ["Si", 0.8333, 0.1667, 0.2235], ["C", 0.1667, 0.6667, 0.2375], ["C", 0.3333, 0.0, 0.2375], ["C", 0.1667, 0.1667, 0.2375], ["C", 0.3333, 0.5, 0.2375], ["C", 0.5, 0.8333, 0.2375], ["C", 0.5, 0.3333, 0.2375], ["C", 0.6667, 0.6667, 0.2375], ["C", 0.8333, 0.0, 0.2375], ["C", 0.6667, 0.1667, 0.2375], ["C", 0.8333, 0.5, 0.2375], ["C", 0.0, 0.8333, 0.2375], ["C", 0.0, 0.3333, 0.2375], ["H", 0.1667, 0.6667, 0.2613], ["H", 0.3333, 0.0, 0.2613], ["H", 0.1667, 0.1667, 0.2613], ["H", 0.3333, 0.5, 0.2613], ["H", 0.5, 0.8333, 0.2613], ["H", 0.5, 0.3333, 0.2613], ["H", 0.6667, 0.6667, 0.2613], ["H", 0.8333, 0.0, 0.2613], ["H", 0.6667, 0.1667, 0.2613], ["H", 0.8333, 0.5, 0.2613], ["H", 0.0, 0.8333, 0.2613], ["H", 0.0, 0.3333, 0.2613], ["O", 0.1547, 0.3133, 0.9645], ["O", 0.7623, 0.4666, 0.8453], ["O", 0.6696, 0.3387, 0.6449], ["O", 0.0075, 0.0266, 0.6425], ["Hf", 0.8072, 0.2971, 0.9341], ["O", 0.5151, 0.5115, 0.6458], ["O", 0.639, 0.2552, 0.7938], ["O", 0.9789, 0.391, 0.8575], ["Hf", 0.4573, 0.494, 0.9215], ["Hf", 0.3834, 0.0561, 0.6761], ["Hf", 0.0035, 0.9324, 0.8769], ["O", 0.5143, 0.6855, 0.8259], ["O", 0.1526, 0.1881, 0.6948], ["Ge", 0.9528, 0.7916, 0.8056], ["Hf", 0.6947, 0.6854, 0.6723], ["O", 0.7035, 0.6537, 0.7511], ["O", 0.5212, 0.5545, 0.7017], ["O", 0.8813, 0.3508, 0.6903], ["Hf", 0.98, 0.5319, 0.8272], ["O", 0.1393, 0.6444, 0.6963], ["O", 0.5906, 0.1174, 0.6946], ["O", 0.6776, 0.8325, 0.9638], ["O", 0.8577, 0.4863, 0.9117], ["O", 0.1964, 0.6922, 0.8226], ["Ge", 0.5832, 0.6905, 0.7308], ["O", 0.0211, 0.7789, 0.8422], ["O", 0.6803, 0.6609, 0.9183], ["O", 0.9559, 0.7498, 0.9024], ["O", 0.2802, 0.3028, 0.9119], ["O", 0.4663, 0.996, 0.9634], ["O", 0.4921, 0.4933, 0.9639], ["O", 0.758, 0.4087, 0.7394], ["Hf", 0.0238, 0.6727, 0.9352], ["O", 0.196, 0.3388, 0.645], ["O", 0.431, 0.9309, 0.8021], ["O", 0.2341, 0.7814, 0.9177], ["O", 0.4893, 0.994, 0.6447], ["O", 0.3412, 0.6784, 0.9622], ["O", 0.7765, 0.7567, 0.8634], ["Hf", 0.3522, 0.7015, 0.7893], ["O", 0.4437, 0.824, 0.6925], ["O", 0.9279, 0.8456, 0.6874], ["Ge", 0.5257, 0.0771, 0.7767], ["Ge", 0.4074, 0.4816, 0.8222], ["O", 0.6832, 0.8259, 0.7036], ["O", 0.8309, 0.1729, 0.9641], ["O", 0.9435, 0.3902, 0.7978], ["Hf", 0.035, 0.3141, 0.7005], ["O", 0.1754, 0.8563, 0.6455], ["O", 0.4935, 0.7267, 0.7574], ["O", 0.6805, 0.9568, 0.8512], ["Hf", 0.7583, 0.5726, 0.8855], ["O", 0.9842, 0.4937, 0.9616], ["O", 0.5511, 0.4243, 0.8904], ["Ge", 0.9979, 0.0294, 0.6807], ["O", 0.9921, 0.0004, 0.965], ["O", 0.6647, 0.8279, 0.6453], ["O", 0.4641, 0.267, 0.6927], ["Hf", 0.3528, 0.217, 0.8775], ["O", 0.3227, 0.6527, 0.6444], ["Ge", 0.6941, 0.8112, 0.8365], ["Hf", 0.196, 0.8727, 0.7467], ["O", 0.8375, 0.6794, 0.6428], ["O", 0.333, 0.3709, 0.8521], ["O", 0.4079, 0.9286, 0.8631], ["O", 0.8801, 0.0906, 0.6932], ["O", 0.3881, 0.0596, 0.7541], ["O", 0.2192, 0.9317, 0.7021], ["Hf", 0.0839, 0.1651, 0.9324], ["O", 0.3123, 0.152, 0.9642], ["O", 0.375, 0.6089, 0.9062], ["O", 0.1604, 0.0343, 0.9103], ["O", 0.858, 0.697, 0.962], ["O", 0.3325, 0.1716, 0.6452], ["Hf", 0.0244, 0.7148, 0.6748], ["O", 0.9823, 0.2739, 0.914], ["O", 0.5451, 0.4564, 0.8063], ["O", 0.0004, 0.3059, 0.742], ["Ge", 0.578, 0.9889, 0.8787], ["O", 0.128, 0.9069, 0.7898], ["Hf", 0.6546, 0.9831, 0.6765], ["O", 0.6774, 0.3231, 0.9623], ["Ge", 0.2975, 0.6581, 0.6827], ["O", 0.255, 0.4786, 0.6953], ["O", 0.0002, 0.5564, 0.645], ["O", 0.8879, 0.9584, 0.9145], ["Ge", 0.7998, 0.8162, 0.9403], ["O", 0.1508, 0.8343, 0.9651], ["Ge", 0.6049, 0.3472, 0.823], ["Hf", 0.3247, 0.0154, 0.9359], ["O", 0.7824, 0.1234, 0.6441], ["O", 0.8933, 0.6161, 0.7936], ["Ge", 0.925, 0.2308, 0.8761], ["O", 0.4755, 0.2039, 0.843], ["O", 0.7321, 0.1654, 0.8897], ["O", 0.8312, 0.8611, 0.8084], ["O", 0.5416, 0.9037, 0.9136], ["Ge", 0.3795, 0.7493, 0.9256], ["Hf", 0.8354, 0.2977, 0.7626], ["Hf", 0.6939, 0.3385, 0.688], ["O", 0.2895, 0.495, 0.7978], ["Ge", 0.8145, 0.594, 0.7363], ["O", 0.2008, 0.034, 0.8545], ["Hf", 0.3499, 0.3607, 0.6757], ["Hf", 0.2665, 0.9071, 0.8325], ["O", 0.991, 0.7284, 0.7337], ["O", 0.68, 0.0893, 0.7606], ["O", 0.4506, 0.1388, 0.9052], ["O", 0.9839, 0.1106, 0.8664], ["O", 0.2373, 0.7255, 0.7589], ["O", 0.7852, 0.5689, 0.695]]}, "structure_after_r2scan": {"lattice_angstrom": [[9.228, 5.328, 0.0], [-9.228, 5.328, 0.0], [0.0, 0.0, 45.057]], "sites_fractional": [["Si", 0.9998, 0.5087, 0.61], ["Si", 0.1695, 0.8376, 0.608], ["Si", 0.0016, 0.0041, 0.6069], ["Si", 0.1704, 0.334, 0.6093], ["Si", 0.331, 0.6648, 0.6084], ["Si", 0.3325, 0.1675, 0.608], ["Si", 0.5021, 0.5016, 0.6078], ["Si", 0.6677, 0.8336, 0.6075], ["Si", 0.4992, 0.9998, 0.6081], ["Si", 0.6681, 0.3343, 0.6084], ["Si", 0.8353, 0.6679, 0.6062], ["Si", 0.8252, 0.1604, 0.6096], ["C", 0.168, 0.6696, 0.5944], ["C", 0.3346, 0.0023, 0.5943], ["C", 0.1681, 0.1686, 0.5936], ["C", 0.335, 0.5011, 0.5944], ["C", 0.4999, 0.8328, 0.595], ["C", 0.5005, 0.3343, 0.5948], ["C", 0.6673, 0.6676, 0.594], ["C", 0.8328, 0.9998, 0.5939], ["C", 0.6647, 0.167, 0.5942], ["C", 0.8326, 0.5001, 0.5938], ["C", 0.0021, 0.836, 0.594], ["C", 0.9986, 0.3345, 0.598], ["Si", 0.1667, 0.667, 0.5526], ["Si", 0.3336, 0.0004, 0.5524], ["Si", 0.1672, 0.1672, 0.5522], ["Si", 0.3335, 0.4999, 0.5525], ["Si", 0.4999, 0.8331, 0.5526], ["Si", 0.4999, 0.3333, 0.5526], ["Si", 0.6664, 0.6667, 0.5521], ["Si", 0.833, 0.9999, 0.5523], ["Si", 0.6663, 0.1668, 0.5525], ["Si", 0.8332, 0.4994, 0.5523], ["Si", 0.0007, 0.8338, 0.5522], ["Si", 0.9995, 0.3335, 0.5538], ["C", 0.1667, 0.5, 0.5385], ["C", 0.3333, 0.8333, 0.5385], ["C", 0.1667, 1.0, 0.5385], ["C", 0.3333, 0.3333, 0.5385], ["C", 0.5, 0.6667, 0.5385], ["C", 0.5, 0.1667, 0.5385], ["C", 0.6667, 0.5, 0.5385], ["C", 0.8333, 0.8333, 0.5385], ["C", 0.6667, 1.0, 0.5385], ["C", 0.8333, 0.3333, 0.5385], ["C", 0.0, 0.6667, 0.5385], ["C", 0.0, 0.1667, 0.5385], ["Si", 0.1667, 0.5, 0.4965], ["Si", 0.3333, 0.8333, 0.4965], ["Si", 0.1667, 1.0, 0.4965], ["Si", 0.3333, 0.3333, 0.4965], ["Si", 0.5, 0.6667, 0.4965], ["Si", 0.5, 0.1667, 0.4965], ["Si", 0.6667, 0.5, 0.4965], ["Si", 0.8333, 0.8333, 0.4965], ["Si", 0.6667, 1.0, 0.4965], ["Si", 0.8333, 0.3333, 0.4965], ["Si", 0.0, 0.6667, 0.4965], ["Si", 0.0, 0.1667, 0.4965], ["C", 0.1667, 0.6667, 0.4825], ["C", 0.3333, 0.0, 0.4825], ["C", 0.1667, 0.1667, 0.4825], ["C", 0.3333, 0.5, 0.4825], ["C", 0.5, 0.8333, 0.4825], ["C", 0.5, 0.3333, 0.4825], ["C", 0.6667, 0.6667, 0.4825], ["C", 0.8333, 0.0, 0.4825], ["C", 0.6667, 0.1667, 0.4825], ["C", 0.8333, 0.5, 0.4825], ["C", 0.0, 0.8333, 0.4825], ["C", 0.0, 0.3333, 0.4825], ["Si", 0.1667, 0.6667, 0.4406], ["Si", 0.3333, 0.0, 0.4406], ["Si", 0.1667, 0.1667, 0.4406], ["Si", 0.3333, 0.5, 0.4406], ["Si", 0.5, 0.8333, 0.4406], ["Si", 0.5, 0.3333, 0.4406], ["Si", 0.6667, 0.6667, 0.4406], ["Si", 0.8333, 0.0, 0.4406], ["Si", 0.6667, 0.1667, 0.4406], ["Si", 0.8333, 0.5, 0.4406], ["Si", 0.0, 0.8333, 0.4406], ["Si", 0.0, 0.3333, 0.4406], ["C", 1.0, 0.5, 0.4267], ["C", 0.1667, 0.8333, 0.4267], ["C", 0.0, 0.0, 0.4267], ["C", 0.1667, 0.3333, 0.4267], ["C", 0.3333, 0.6667, 0.4267], ["C", 0.3333, 0.1667, 0.4267], ["C", 0.5, 0.5, 0.4267], ["C", 0.6667, 0.8333, 0.4267], ["C", 0.5, 1.0, 0.4267], ["C", 0.6667, 0.3333, 0.4267], ["C", 0.8333, 0.6667, 0.4267], ["C", 0.8333, 0.1667, 0.4267], ["Si", 1.0, 0.5, 0.3847], ["Si", 0.1667, 0.8333, 0.3847], ["Si", 0.0, 0.0, 0.3847], ["Si", 0.1667, 0.3333, 0.3847], ["Si", 0.3333, 0.6667, 0.3847], ["Si", 0.3333, 0.1667, 0.3847], ["Si", 0.5, 0.5, 0.3847], ["Si", 0.6667, 0.8333, 0.3847], ["Si", 0.5, 1.0, 0.3847], ["Si", 0.6667, 0.3333, 0.3847], ["Si", 0.8333, 0.6667, 0.3847], ["Si", 0.8333, 0.1667, 0.3847], ["C", 0.1667, 0.6667, 0.3707], ["C", 0.3333, 0.0, 0.3707], ["C", 0.1667, 0.1667, 0.3707], ["C", 0.3333, 0.5, 0.3707], ["C", 0.5, 0.8333, 0.3707], ["C", 0.5, 0.3333, 0.3707], ["C", 0.6667, 0.6667, 0.3707], ["C", 0.8333, 0.0, 0.3707], ["C", 0.6667, 0.1667, 0.3707], ["C", 0.8333, 0.5, 0.3707], ["C", 0.0, 0.8333, 0.3707], ["C", 0.0, 0.3333, 0.3707], ["H", 0.1667, 0.6667, 0.3469], ["H", 0.3333, 0.0, 0.3469], ["H", 0.1667, 0.1667, 0.3469], ["H", 0.3333, 0.5, 0.3469], ["H", 0.5, 0.8333, 0.3469], ["H", 0.5, 0.3333, 0.3469], ["H", 0.6667, 0.6667, 0.3469], ["H", 0.8333, 0.0, 0.3469], ["H", 0.6667, 0.1667, 0.3469], ["H", 0.8333, 0.5, 0.3469], ["H", 0.0, 0.8333, 0.3469], ["H", 0.0, 0.3333, 0.3469], ["Si", 0.998, 0.4948, 0.9996], ["Si", 0.1638, 0.8328, 0.0016], ["Si", 0.9995, 0.9999, 0.0016], ["Si", 0.1648, 0.3293, 0.0002], ["Si", 0.336, 0.6678, 0.9988], ["Si", 0.3284, 0.1629, 0.0002], ["Si", 0.4978, 0.4961, 0.9997], ["Si", 0.6688, 0.8323, 0.0001], ["Si", 0.4956, 0.998, 0.9995], ["Si", 0.6656, 0.3287, 0.9986], ["Si", 0.836, 0.6689, 0.0001], ["Si", 0.8309, 0.1633, 0.0007], ["C", 0.1659, 0.6641, 0.0128], ["C", 0.3308, 0.998, 0.0146], ["C", 0.1658, 0.1655, 0.015], ["C", 0.3322, 0.4995, 0.0131], ["C", 0.5013, 0.8332, 0.013], ["C", 0.4992, 0.3299, 0.0129], ["C", 0.6667, 0.6641, 0.0133], ["C", 0.8322, 0.9984, 0.0146], ["C", 0.6638, 0.1636, 0.0138], ["C", 0.8325, 0.4991, 0.0126], ["C", 0.9986, 0.8327, 0.0151], ["C", 0.9987, 0.3314, 0.0139], ["Si", 0.1666, 0.6656, 0.0555], ["Si", 0.3329, 0.9999, 0.0561], ["Si", 0.1666, 0.1664, 0.0562], ["Si", 0.333, 0.5, 0.0554], ["Si", 0.5005, 0.8335, 0.0554], ["Si", 0.4999, 0.3323, 0.0553], ["Si", 0.6668, 0.666, 0.0556], ["Si", 0.8329, 0.9998, 0.0561], ["Si", 0.6657, 0.1658, 0.0556], ["Si", 0.8329, 0.4998, 0.0554], ["Si", 0.9996, 0.8333, 0.0564], ["Si", 0.9999, 0.3332, 0.0558], ["C", 0.1667, 0.5, 0.0697], ["C", 0.3333, 0.8333, 0.0697], ["C", 0.1667, 1.0, 0.0697], ["C", 0.3333, 0.3333, 0.0697], ["C", 0.5, 0.6667, 0.0697], ["C", 0.5, 0.1667, 0.0697], ["C", 0.6667, 0.5, 0.0697], ["C", 0.8333, 0.8333, 0.0697], ["C", 0.6667, 1.0, 0.0697], ["C", 0.8333, 0.3333, 0.0697], ["C", 0.0, 0.6667, 0.0697], ["C", 0.0, 0.1667, 0.0697], ["Si", 0.1667, 0.5, 0.1118], ["Si", 0.3333, 0.8333, 0.1118], ["Si", 0.1667, 1.0, 0.1118], ["Si", 0.3333, 0.3333, 0.1118], ["Si", 0.5, 0.6667, 0.1118], ["Si", 0.5, 0.1667, 0.1118], ["Si", 0.6667, 0.5, 0.1118], ["Si", 0.8333, 0.8333, 0.1118], ["Si", 0.6667, 1.0, 0.1118], ["Si", 0.8333, 0.3333, 0.1118], ["Si", 0.0, 0.6667, 0.1118], ["Si", 0.0, 0.1667, 0.1118], ["C", 0.1667, 0.6667, 0.1258], ["C", 0.3333, 0.0, 0.1258], ["C", 0.1667, 0.1667, 0.1258], ["C", 0.3333, 0.5, 0.1258], ["C", 0.5, 0.8333, 0.1258], ["C", 0.5, 0.3333, 0.1258], ["C", 0.6667, 0.6667, 0.1258], ["C", 0.8333, 0.0, 0.1258], ["C", 0.6667, 0.1667, 0.1258], ["C", 0.8333, 0.5, 0.1258], ["C", 0.0, 0.8333, 0.1258], ["C", 0.0, 0.3333, 0.1258], ["Si", 0.1667, 0.6667, 0.1677], ["Si", 0.3333, 0.0, 0.1677], ["Si", 0.1667, 0.1667, 0.1677], ["Si", 0.3333, 0.5, 0.1677], ["Si", 0.5, 0.8333, 0.1677], ["Si", 0.5, 0.3333, 0.1677], ["Si", 0.6667, 0.6667, 0.1677], ["Si", 0.8333, 0.0, 0.1677], ["Si", 0.6667, 0.1667, 0.1677], ["Si", 0.8333, 0.5, 0.1677], ["Si", 0.0, 0.8333, 0.1677], ["Si", 0.0, 0.3333, 0.1677], ["C", 1.0, 0.5, 0.1815], ["C", 0.1667, 0.8333, 0.1815], ["C", 0.0, 0.0, 0.1815], ["C", 0.1667, 0.3333, 0.1815], ["C", 0.3333, 0.6667, 0.1815], ["C", 0.3333, 0.1667, 0.1815], ["C", 0.5, 0.5, 0.1815], ["C", 0.6667, 0.8333, 0.1815], ["C", 0.5, 1.0, 0.1815], ["C", 0.6667, 0.3333, 0.1815], ["C", 0.8333, 0.6667, 0.1815], ["C", 0.8333, 0.1667, 0.1815], ["Si", 1.0, 0.5, 0.2235], ["Si", 0.1667, 0.8333, 0.2235], ["Si", 0.0, 0.0, 0.2235], ["Si", 0.1667, 0.3333, 0.2235], ["Si", 0.3333, 0.6667, 0.2235], ["Si", 0.3333, 0.1667, 0.2235], ["Si", 0.5, 0.5, 0.2235], ["Si", 0.6667, 0.8333, 0.2235], ["Si", 0.5, 1.0, 0.2235], ["Si", 0.6667, 0.3333, 0.2235], ["Si", 0.8333, 0.6667, 0.2235], ["Si", 0.8333, 0.1667, 0.2235], ["C", 0.1667, 0.6667, 0.2375], ["C", 0.3333, 0.0, 0.2375], ["C", 0.1667, 0.1667, 0.2375], ["C", 0.3333, 0.5, 0.2375], ["C", 0.5, 0.8333, 0.2375], ["C", 0.5, 0.3333, 0.2375], ["C", 0.6667, 0.6667, 0.2375], ["C", 0.8333, 0.0, 0.2375], ["C", 0.6667, 0.1667, 0.2375], ["C", 0.8333, 0.5, 0.2375], ["C", 0.0, 0.8333, 0.2375], ["C", 0.0, 0.3333, 0.2375], ["H", 0.1667, 0.6667, 0.2613], ["H", 0.3333, 0.0, 0.2613], ["H", 0.1667, 0.1667, 0.2613], ["H", 0.3333, 0.5, 0.2613], ["H", 0.5, 0.8333, 0.2613], ["H", 0.5, 0.3333, 0.2613], ["H", 0.6667, 0.6667, 0.2613], ["H", 0.8333, 0.0, 0.2613], ["H", 0.6667, 0.1667, 0.2613], ["H", 0.8333, 0.5, 0.2613], ["H", 0.0, 0.8333, 0.2613], ["H", 0.0, 0.3333, 0.2613], ["O", 0.1569, 0.3105, 0.9645], ["O", 0.7675, 0.4534, 0.8463], ["O", 0.6719, 0.3358, 0.6448], ["O", 0.0068, 0.0205, 0.6425], ["Hf", 0.8084, 0.2903, 0.9351], ["O", 0.5148, 0.5075, 0.6454], ["O", 0.6455, 0.2436, 0.7946], ["O", 0.9865, 0.3808, 0.8586], ["Hf", 0.4619, 0.4872, 0.9216], ["Hf", 0.3863, 0.0535, 0.676], ["Hf", 0.0097, 0.9232, 0.8775], ["O", 0.5235, 0.6745, 0.826], ["O", 0.1567, 0.182, 0.6946], ["Ge", 0.9622, 0.7802, 0.8066], ["Hf", 0.6942, 0.6791, 0.6718], ["O", 0.7001, 0.6389, 0.7509], ["O", 0.5213, 0.5483, 0.7013], ["O", 0.8852, 0.3438, 0.6898], ["Hf", 0.9879, 0.521, 0.8283], ["O", 0.1436, 0.6477, 0.6964], ["O", 0.5928, 0.1121, 0.6943], ["O", 0.6794, 0.8285, 0.9636], ["O", 0.8638, 0.4789, 0.912], ["O", 0.2044, 0.681, 0.8232], ["Ge", 0.5858, 0.6834, 0.7306], ["O", 0.029, 0.7669, 0.8433], ["O", 0.6842, 0.654, 0.9182], ["O", 0.9613, 0.7421, 0.903], ["O", 0.2855, 0.2962, 0.9118], ["O", 0.4721, 0.9943, 0.9636], ["O", 0.4937, 0.4902, 0.9639], ["O", 0.7668, 0.4026, 0.7393], ["Hf", 0.0274, 0.666, 0.9359], ["O", 0.1974, 0.3351, 0.6448], ["O", 0.4398, 0.9194, 0.8026], ["O", 0.239, 0.7756, 0.918], ["O", 0.4897, 0.9902, 0.6447], ["O", 0.3437, 0.6745, 0.9624], ["O", 0.7839, 0.7447, 0.8633], ["Hf", 0.3565, 0.6908, 0.7894], ["O", 0.4489, 0.8157, 0.6925], ["O", 0.9331, 0.8395, 0.6874], ["Ge", 0.533, 0.0658, 0.7772], ["Ge", 0.4171, 0.4725, 0.822], ["O", 0.6883, 0.8188, 0.7037], ["O", 0.8311, 0.1674, 0.9646], ["O", 0.9512, 0.3812, 0.7985], ["Hf", 0.0369, 0.3061, 0.7007], ["O", 0.1753, 0.8525, 0.6449], ["O", 0.5002, 0.7228, 0.7576], ["O", 0.6882, 0.9447, 0.8512], ["Hf", 0.7626, 0.5623, 0.8862], ["O", 0.9862, 0.4878, 0.9621], ["O", 0.556, 0.4151, 0.891], ["Ge", 0.0022, 0.0229, 0.6806], ["O", 0.9934, 0.9959, 0.9653], ["O", 0.6664, 0.8238, 0.6451], ["O", 0.4687, 0.2642, 0.6923], ["Hf", 0.3579, 0.2075, 0.8781], ["O", 0.3212, 0.6499, 0.6442], ["Ge", 0.7032, 0.8003, 0.8364], ["Hf", 0.2003, 0.8603, 0.7464], ["O", 0.8371, 0.6738, 0.6425], ["O", 0.343, 0.3625, 0.852], ["O", 0.4156, 0.9162, 0.8632], ["O", 0.8832, 0.0834, 0.693], ["O", 0.3936, 0.0456, 0.755], ["O", 0.2251, 0.9302, 0.7027], ["Hf", 0.0914, 0.1595, 0.9335], ["O", 0.3102, 0.1472, 0.9639], ["O", 0.3781, 0.601, 0.9064], ["O", 0.1665, 0.0277, 0.9106], ["O", 0.8601, 0.6922, 0.9622], ["O", 0.3345, 0.1688, 0.645], ["Hf", 0.0254, 0.7089, 0.6732], ["O", 0.9848, 0.2632, 0.9149], ["O", 0.554, 0.4453, 0.8067], ["O", 0.0036, 0.299, 0.7422], ["Ge", 0.5859, 0.9774, 0.8786], ["O", 0.1374, 0.8941, 0.7907], ["Hf", 0.6583, 0.9783, 0.6762], ["O", 0.6792, 0.3202, 0.9623], ["Ge", 0.2986, 0.6534, 0.6825], ["O", 0.2543, 0.4737, 0.6948], ["O", 0.0008, 0.5502, 0.6447], ["O", 0.892, 0.9488, 0.9145], ["Ge", 0.8016, 0.8093, 0.9406], ["O", 0.1533, 0.8306, 0.9651], ["Ge", 0.6117, 0.3356, 0.8238], ["Hf", 0.3285, 0.0089, 0.9367], ["O", 0.7836, 0.1202, 0.6442], ["O", 0.8988, 0.6033, 0.7953], ["Ge", 0.9306, 0.2202, 0.8772], ["O", 0.4802, 0.1915, 0.8434], ["O", 0.7375, 0.1543, 0.8891], ["O", 0.8428, 0.8523, 0.809], ["O", 0.5482, 0.8937, 0.9138], ["Ge", 0.3838, 0.7424, 0.9258], ["Hf", 0.841, 0.2912, 0.7632], ["Hf", 0.6977, 0.3325, 0.6875], ["O", 0.3, 0.4852, 0.7972], ["Ge", 0.8163, 0.5863, 0.736], ["O", 0.2077, 0.0228, 0.8551], ["Hf", 0.352, 0.356, 0.6751], ["Hf", 0.2737, 0.8967, 0.8329], ["O", 0.9911, 0.7242, 0.7369], ["O", 0.6878, 0.0814, 0.7606], ["O", 0.4562, 0.1306, 0.9057], ["O", 0.9926, 0.1029, 0.867], ["O", 0.2395, 0.7118, 0.7592], ["O", 0.7887, 0.564, 0.6951]]}, "definitions": "The barrier for holes is the channel's valence edge less the insulator's, and that for electrons is the insulator's conduction edge less the channel's. By our own rule, the glass's valence edge passes over one filled level for every 20 anions, which in oxides usually puts it 0.2 to 0.7 eV under the highest, and with nitrogen can put it further. Its conduction edge passes over up to as many empty levels that are spread over fewer than ten atoms.", "run_times": ["r²SCAN and HSE06 on the channel's crystal (8 atoms): 8 s on 16 vCPUs (Intel Xeon).", "melt, quench and vibrations of the glass with PET-MAD, 6 runs (105 atoms): 2,201 to 2,334 s each on 4 vCPUs (AMD EPYC).", "r²SCAN relaxation of the glass in the DFT code, 6 runs (105 atoms): 218 to 777 s each on 16 vCPUs (AMD EPYC, Intel Xeon).", "levels of the glass in the DFT code, once with HSE06 and twice with dielectric-dependent PBE0, 6 runs (105 atoms): 454 to 1,635 s each on 16 vCPUs (AMD EPYC, Intel Xeon).", "melt and quench of the insulator on the channel with PET-MAD, 10 runs (279 atoms): 1,330 to 20,921 s each on 16 vCPUs (AMD EPYC).", "r²SCAN relaxation of the stack in the DFT code, 10 runs (375 atoms): 250 to 1,006 s each on 16 vCPUs (AMD EPYC, Intel Xeon)."]}